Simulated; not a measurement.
{"formula": "MgRuIrO6", "space_group": "P-31c", "property": "lattice thermal conductivity", "of": {"temperature_K": 600}, "method": {"name": "the phonons' Boltzmann equation with three-phonon, four-phonon and isotope scattering but none by electrons or spins, and wave-like tunnelling between branches, on forces from r²SCAN", "program": "The DFT code, phono3py 4.13 and FourPhonon 1.3, with our own scripts for the force constants", "known_error": "In our test on six metals, against the lattice's part in published calculations that have the electrons' scattering, three came within 15% and three were about 2 to 4 times too high, and four carbides and nitrides that we checked for their high values were 4 to 9 times too high."}, "notes": ["The crystal is taken as perfectly ordered, and any mixing of its elements on one kind of site, as in a solid solution, would usually lower the conductivity, and greatly if their masses differ widely.", "The conductivity is a mean over directions, for the perfect lattice as it is at 0 K, whether or not that survives to this temperature.", "The force constants were fitted to the forces in 72 randomly displaced supercells, without the long-range forces of Born charges, which need a gap.", "The forces are those of the ferrimagnetic state that was calculated, at 0 K. Heat that the spins carry is left out, and so is their scattering of phonons. That scattering would lower the lattice's part, above all where the spins are disordered.", "In r²SCAN the crystal has no gap, or one of under 0.1 eV. Heat that electrons carry, which is most of a good metal's, is left out, and so is their scattering of phonons. In our test, InAs, InSb and black phosphorus, whose calculated gaps are under 0.1 eV, came within 13% of their measured conductivities. Cu, TiC and θ-TaN came within 15% of the lattice's part in published calculations that have that scattering, but W was 4 times as high. Al was about 2 to 3.5 times as high as published even without it. TiN, HfN, TaC and NbC, which were checked for their high values, were 4 to 9 times as high as published lattice parts.", "The strongest bonds set the cubic forces' share, which says little of a loosely held atom.", "The carriers' medians are weighted by the heat that each mode carries, and that of the free path needn't be the product of the other two. These medians follow whichever modes still carry the heat, so more scattering can raise them.", "Branches are counted from the lowest at each wavevector.", "The phonons' mesh has 405 wavevectors, and a listed mode's share of the heat is that of all its equivalent wavevectors together. The modes nearest Γ also stand for the longer waves that the mesh misses, so their shares, and those of the lowest frequencies, depend on the mesh.", "Tunnelling between branches is in the conductivity, and is left out of the shares of the heat and of the medians.", "The heat capacity and the diffusivity too are the vibrations' alone.", "The supercells' electrons are smeared by 0.2 eV, which weakens any anomaly that comes from the Fermi surface.", "Wavevectors q are in the reciprocal axes of the conventional cell.", "The values leave out spin–orbit coupling.", "The remaining notes are on the crystal's structure and ground state.", "Without a U, r²SCAN can turn an insulating oxide or halide with moments into a metal.", "The magnetic orders were compared without spin–orbit coupling, which is strong on Ru and Ir, and can change which is lowest.", "r²SCAN can give a metal moments that are too large, or that the real one lacks, and can choose the wrong order."], "caution": "Some of these results are doubtful; see the notes after them.", "values": {"conductivity_W_per_m_K": 8.3, "conductivity_by_axis_W_per_m_K": {"a": 8.3, "b": 8.3, "c": 8.4}, "isotopically_pure_conductivity_W_per_m_K": 8.4, "conductivity_in_100_nm_grains_W_per_m_K": 5.4, "conductivity_by_axis_within_one_100_nm_grain_W_per_m_K": {"a": 5.3, "b": 5.3, "c": 5.6}, "frequency_below_which_heat_is_carried_in_100_nm_grains_cm-1": {"50%": 96, "90%": 242}, "percent_of_heat_by_the_lowest_three_branches_in_100_nm_grains": 68, "lattice_thermal_diffusivity_mm2_per_s": 2.2, "isochoric_heat_capacity_MJ_per_m3_K": 3.76, "heat_carriers": {"median_free_path_nm": 43, "median_speed_km_per_s": 3.7, "median_lifetime_ps": 8.3, "percent_of_heat_capacity_that_carries_half_the_heat": 0.55}, "frequency_below_which_heat_is_carried_cm-1": {"50%": 72, "90%": 186}, "percent_of_heat_by_frequency_cm-1": {"0 to 50": 30, "50 to 100": 38, "100 to 150": 19, "150 to 200": 4, "200 to 250": 3, "250 to 300": 2, "over 300": 4}, "percent_of_heat_by_branch": {"1": 34, "2": 18, "3": 27, "4": 4, "5": 4, "6": 2, "7 to 54": 12}, "modes_that_carry_the_most_heat": [{"branch": 1, "at": "q = (1/9, 0, 1/5)", "equivalent_wavevectors": 12, "frequency_cm-1": 37, "speed_km_per_s": 3.3, "lifetime_ps": 61, "percent_of_heat": 9.1}, {"branch": 3, "at": "q = (1/9, 0, 0)", "equivalent_wavevectors": 6, "frequency_cm-1": 60, "speed_km_per_s": 6.7, "lifetime_ps": 21, "percent_of_heat": 7.5}, {"branch": 1, "at": "q = (1/9, 0, 0)", "equivalent_wavevectors": 6, "frequency_cm-1": 33, "speed_km_per_s": 3.8, "lifetime_ps": 58, "percent_of_heat": 6.7}, {"branch": 3, "at": "q = (0, 0, 1/5)", "equivalent_wavevectors": 2, "frequency_cm-1": 47, "speed_km_per_s": 5.8, "lifetime_ps": 63, "percent_of_heat": 5.4}, {"branch": 3, "at": "q = (1/9, 0, 1/5)", "equivalent_wavevectors": 12, "frequency_cm-1": 83, "speed_km_per_s": 6.3, "lifetime_ps": 7.1, "percent_of_heat": 3.7}, {"branch": 2, "at": "q = (1/9, 0, 1/5)", "equivalent_wavevectors": 12, "frequency_cm-1": 50, "speed_km_per_s": 4.3, "lifetime_ps": 13, "percent_of_heat": 3.3}, {"branch": 2, "at": "q = (1/9, 0, 0)", "equivalent_wavevectors": 6, "frequency_cm-1": 41, "speed_km_per_s": 4.6, "lifetime_ps": 20, "percent_of_heat": 3.2}, {"branch": 1, "at": "q = (1/9, 0, 2/5)", "equivalent_wavevectors": 12, "frequency_cm-1": 61, "speed_km_per_s": 4.0, "lifetime_ps": 16, "percent_of_heat": 2.8}], "heat_capacity_weighted_anharmonic_linewidth_percent_of_frequency": 2.1, "cubic_forces_at_classical_thermal_displacements_percent_of_harmonic": 22, "four_phonon_percent_of_heat_carrying_phonons_scattering": 4, "tunnelling_percent_of_conductivity": 6}, "structure": {"cell": {"a": 4.981, "c": 8.495}, "sites": [["Mg", "2c", "1/3", "2/3", 0.25], ["Ru", "2b", 0, 0, 0], ["Ir", "2d", "2/3", "1/3", 0.25], ["O", "12i", 0.0098, 0.3357, 0.6234]], "relaxed_in": "r²SCAN", "starting_structure": "a calculated one from the Alexandria database"}, "ground_state": {"method": "r²SCAN", "program": "dft", "energy_above_hull_meV_per_atom": 89, "magnetic_order": "ferrimagnetic"}, "notes_on_the_results": {"notes": ["Its phonons live so long that scattering by electrons, which is left out, may well dominate. So the conductivity may be several times too high, and fall too fast with temperature.", "The conductivity would be 4% higher without four-phonon scattering, and unchanged in the relaxation-time approximation.", "Our own correction for the longest sound waves, which phono3py's mesh samples poorly, gives 16% of the conductivity.", "The grains' walls are taken to scatter every phonon. The conductivity in grains includes 0.49 W/(m K) of tunnelling, which was calculated again with the walls' scattering added to the modes' widths. The values by axis within one grain include tunnelling.", "Tunnelling isn't calculated again for the mean values without four-phonon scattering and with one isotope of each element, but is held at 0.49 W/(m K).", "By the fitted force constants, the lowest optical mode at Γ is 136 cm⁻¹, moving the atoms mostly along c, with 84% of its kinetic energy on Ir and 11% on O; and the lowest mode of the waves that double the cell, at A, is 89 cm⁻¹, moving the atoms mostly perpendicular to c, with 52% of its kinetic energy on Ir, 22% on Ru and 21% on O. A mode can be low because its atoms are heavy, so these shares needn't show which atom is held most loosely.", "A separate calculation of its harmonic spectrum, by frozen waves, found no imaginary mode at its own wavevectors."]}, "run_times": {"this_property": ["Drawing of randomly displaced supercells: 2 s on 4 vCPUs (AMD EPYC).", "r²SCAN single point, 82 runs (spin-polarised): from 29 s (54 atoms, 30 k-points) to 4.4 min (90 atoms, 48 k-points) on 16 vCPUs, summing to 2.3 h.", "phono3py and FourPhonon, phonon Boltzmann transport with three-phonon scattering and randomly sampled four-phonon processes, after a fit of force constants to given forces (18 atoms, 405 three-phonon q-points): 2.9 min on 16 vCPUs (AMD EPYC).", "Together these used 37 vCPU-hours."]}}